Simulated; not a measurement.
{"formula": "YPd2Cu", "space_group": "I4/mmm", "property": "orbital make-up of the electronic states", "method": {"name": "r²SCAN, with Löwdin's projections of the states", "program": "our DFT code", "known_error": "In our tests on 61 crystals, our DFT code and VASP agreed within 0.05 eV on a centre and 1 point on a share nine times in ten, but another choice of orbitals often changes a share by 10 to 60% of itself, and typically moves a centre by 0.1 eV, or by 0.3 for an early metal's d and 0.7 for a metal's p."}, "notes": ["Our DFT code projects the states on free atoms' orbitals, made orthogonal by Löwdin's method, and our own script averages over energy, so counts and shares are approximate.", "A shell's centre is the mean energy of the middle 80% of its filled states, over all its element's atoms, and its marks are the means around their 10% and 90% points. Its count includes its share of the bonds, so a formally empty shell has one too.", "Energies are from the Fermi level, and states are counted down to −12 eV, or −17 for Y 4d. A shell may have gaps between its marks, so its centre is a mean and needn't be a level. Weight in a distant band can pull a mark far out, and the centre too.", "Densities of states are of both spins, and are converged to about 5%, except beside narrow peaks and in dips. Those at the Fermi level are averaged over about 0.1 eV, so beside a steep edge they take in its tail.", "The d shell of Y is wide enough to take in part of the neighbours' states, so its weight in the filled states and at the Fermi level can be too high."], "caution": "Some of these results are doubtful; see the notes after them.", "values": {"filled_shells": {"Y 4d": {"electrons_per_atom": 2.1, "centre_eV": -2.91, "lower_mark_eV": -4.8, "upper_mark_eV": -0.5}, "Pd 4d": {"electrons_per_atom": 9.3, "centre_eV": -3.12, "lower_mark_eV": -4.4, "upper_mark_eV": -1.7}, "Cu 3d": {"electrons_per_atom": 9.8, "centre_eV": -2.66, "lower_mark_eV": -3.9, "upper_mark_eV": -1.8}}, "states_at_the_fermi_level_per_eV_per_atom": 0.28, "mean_states_per_eV_per_atom_in_ranges_from_the_fermi_level": {"−1.5 to 0 eV": 0.44, "−0.3 to 0 eV": 0.28, "0 to 0.3 eV": 0.29, "0 to 1.5 eV": 0.43}, "shares_at_the_fermi_level_percent": {"Y 4d": 42, "Pd 4d": 13, "Cu 3d": 4, "the rest": 41}, "states_at_the_fermi_level_per_eV_per_atom_of_its_element": {"Y 4d": 0.46, "Pd 4d": 0.071, "Cu 3d": 0.048}}, "structure": {"cell": {"a": 4.175, "c": 7.756}, "sites": [["Y", "2a", 0, 0, 0], ["Pd", "4d", 0, 0.5, 0.25], ["Cu", "2b", 0, 0, 0.5]], "relaxed_in": "r²SCAN", "starting_structure": "a calculated one from the Alexandria database"}, "ground_state": {"method": "r²SCAN", "program": "our DFT code", "energy_above_hull_meV_per_atom": 84, "magnetic_order": "none"}, "notes_on_the_results": {"notes": ["Within 1.5 eV of the Fermi level the density of states, per eV and atom and averaged over about 0.1 eV, is highest (0.80) at the lower end of that range. Within 1.5 eV of the Fermi level it is lowest (0.28) at the Fermi level.", "The rest of the states lies in shells that aren't named, such as most elements' outer s, or in no orbital, as between the atoms. At the Fermi level it is so large that the named shells are a poor description. Most metals' empty p shells aren't projected on, so their neighbours' counts and shares take in part of that weight."]}, "run_times": {"this_property": ["Our DFT code, r²SCAN single point with density of states (4 atoms, 10×10×10 k-mesh, 18×18×18 k-mesh for the density of states): 16 s on 4 vCPUs (AMD EPYC)."]}}